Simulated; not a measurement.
{"formula": "Pt5InSi", "space_group": "P4/mmm", "property": "Bader charges", "method": {"name": "r²SCAN, with Bader's analysis of the density", "program": "our DFT code", "known_error": "In our tests on over 100 crystals, our DFT code's and VASP's mean charges of an element differed by 0.01 e in the median, and by about 0.3 e at most, in perchlorates, where our DFT code's match a calculation with all the electrons."}, "notes": ["Sites are numbered by element in the order of the structure's list, and are given only where an element's atoms differ by 0.05 e or more.", "A Bader charge is not an oxidation state: in a salt it's usually smaller, and in an alloy it also counts how the atoms share the space.", "Our own script averages the atoms' charges, and gives any maximum of the density on a bond between two like atoms of a non-metal or metalloid to those atoms.", "Electrons between the atoms, as in an electride, count as an atom's unless the density has a maximum there.", "The values leave out spin–orbit coupling."], "values": {"mean_charges_e": {"Pt": -0.56, "In": 1.16, "Si": 1.65}, "charges_of_unlike_sites_e": {"Pt1": -0.48, "Pt2": -0.58}, "mean_basin_volumes_Å3": {"Pt": 18.2, "In": 12.9, "Si": 7.3}}, "structure": {"cell": {"a": 3.96, "c": 7.093}, "sites": [["Pt", "1a", 0, 0, 0], ["Pt", "4i", 0, 0.5, 0.2968], ["In", "1c", 0.5, 0.5, 0], ["Si", "1b", 0, 0, 0.5]], "relaxed_in": "r²SCAN", "starting_structure": "a calculated one from the Materials Project"}, "ground_state": {"method": "r²SCAN", "program": "our DFT code", "energy_above_hull_meV_per_atom": 0, "magnetic_order": "none"}, "run_times": {"this_property": ["Our DFT code, r²SCAN single point with Bader charges (7 atoms, 810 k-points): 27 s on 4 vCPUs (Intel Xeon)."]}}